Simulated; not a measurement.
{"formula": "MnTi2Se4", "space_group": "C2/m", "property": "relaxed structure and formation energy", "method": {"name": "r²SCAN", "program": "dft", "known_error": "On magnetic metals in our tests, it missed measured formation enthalpies by 0.08 eV per atom and volumes by 2% on average. Its competing phases and elements may have used any of our builds. Put on one zero, their energies agreed within 0.13 meV per atom in nine of ten, but about one magnetic run in fifty ended in another state."}, "notes": ["A learned potential took the relaxation's first steps, and DFT finished it. No distortion of lower symmetry was looked for, except any that an order of spins or orbitals brings, so the crystal may be unstable against one.", "The hull is built from a list of measured and predicted phases of these elements, in the same method. Most of those were relaxed by a learned potential and then loosely by DFT, which in a few left the potential's cell as it was.", "In our tests the cohesive energies of 22 transition metals missed by 0.4 eV per atom on average, and a compound carries its elements' errors in proportion.", "The states at the Fermi level are averaged over about 0.1 eV.", "A label such as Se1 counts that element's sites, in the structure's order.", "Our list of phases has no other structure of this formula, so none was compared.", "Without a U, r²SCAN can turn an insulating sulfide or selenide with moments into a metal, as r²SCAN did GaV₄S₈ in our tests, though most such metals had no gap in HSE06 either.", "r²SCAN can give a metal moments that are too large, or that the real one lacks, and can choose the wrong order."], "caution": "Some of these results are doubtful; see the notes after them.", "values": {"formation_energy_eV_per_atom": -1.25, "energy_above_hull_meV_per_atom": 0, "cohesive_energy_eV_per_atom": 4.49, "band_gap_eV": 0.0, "states_at_fermi_level_per_eV_per_atom": 0.23, "unenhanced_sommerfeld_coefficient_mJ_per_K2_per_mol_of_atoms": 0.55, "density_g_per_cm3": 5.39, "volume_Å3_per_atom": 20.52, "magnetic_order": "ferrimagnetic", "kind_of_order_is_decided_in_this_method": false, "net_moment_μB_per_formula_unit": 3.0, "dimensions_of_bonding": 3, "is_polar": false, "nearest_neighbours_Å": {"Ti–Se": 2.55, "Mn–Se": 2.63}, "neighbours": {"Mn": "6 Se (2 at 2.63 and 4 at 2.68 Å) and 2 Ti at 3.14 Å [MnSe₆ octahedron, angles 86 to 94°]", "Ti": "6 Se (3 at 2.55, 2 at 2.65 and 1 at 2.71 Å), 1 Mn at 3.14 Å and 2 Ti at 3.31 Å [TiSe₆ octahedron, angles 82 to 99°]", "Se1": "3 Ti at 2.55 Å and 1 Mn at 2.63 Å", "Se2": "3 Ti (2 at 2.65 and 1 at 2.71 Å) and 2 Mn at 2.68 Å"}, "shortest_distances_of_other_pairs_Å": {"Mn–Mn": 3.65}, "lowest_mixture_of_other_formulas": [{"formula": "Ti2Se3", "space_group": "P2_1/m", "share_of_atoms": 0.714, "formation_energy_eV_per_atom": -1.359, "structure_is_from": "OQMD"}, {"formula": "MnSe", "space_group": "F-43m", "share_of_atoms": 0.286, "formation_energy_eV_per_atom": -0.94, "structure_is_from": "the Materials Project"}], "energy_above_that_mixture_meV_per_atom": -10}, "structure": {"cell": {"a": 13.803, "b": 3.646, "c": 6.387, "beta": 116.66}, "sites": [["Mn", "2a", 0, 0, 0], ["Ti", "4i", 0.2537, 0, 0.2874], ["Se", "4i", 0.1184, 0, 0.4576], ["Se", "4i", 0.3633, 0, 0.0259]], "relaxed_in": "r²SCAN", "before_relaxation": {"source": "a calculated one from the Alexandria database", "space_group": "C2/m", "cell": {"a": 13.752, "b": 3.62, "c": 6.35, "beta": 117.33}, "sites": [["Mn", "2a", 0, 0, 0], ["Ti", "4i", 0.2497, 0, 0.2771], ["Se", "4i", 0.1184, 0, 0.4573], ["Se", "4i", 0.3692, 0, 0.0381]]}}, "notes_on_the_results": {"notes": ["Through its 6 Se, Mn shares faces with 2 Ti, edges with 2 Mn, and corners with 12 Ti. Through its 6 Se, Ti shares a face with 1 Mn, edges with 6 Ti, and corners with 6 Mn.", "The formation energy is relative to antiferromagnetic δ-Mn (lower in r²SCAN than its usual form), ω-Ti (lower in r²SCAN than its usual form) and trigonal Se.", "The MnSe in the mixture lies 40 meV per atom below its usual form, which is in space group Fm-3m (COD 1541251).", "The relaxed crystal is itself among the listed phases, one built by analogy with a form of Ti₂VSe₄.", "The magnetic order is undecided, since the lowest states are too close to rank with confidence.", "It has no gap, as the valence and conduction bands overlap, by at least 0.35 eV."]}, "run_times": {"relaxation_and_ground_state": ["The learned potential PET-OMat, first guess at the structure, which DFT may not use (7 atoms): 10 s on 4 vCPUs (Intel Xeon).", "r²SCAN single point (7 atoms, 64 k-points, spin-polarised): 2.7 min on 4 vCPUs (AMD EPYC).", "r²SCAN relaxation, 3 runs (spin-polarised): from 21 s (7 atoms, 288 k-points, 7 steps) to 73 s (28 atoms, 80 k-points, 7 steps) on 16 vCPUs (AMD EPYC), summing to 2.1 min.", "r²SCAN single point, 7 runs (7 atoms, spin-polarised, light settings): from 18 s to 23 s (both of those: 270 k-points) on 4 vCPUs (AMD EPYC), summing to 2.3 min.", "r²SCAN single point, 12 runs (spin-polarised): from 9 s (14 atoms, 135 k-points, light settings) to 47 s (28 atoms, 80 k-points) on 16 vCPUs (AMD EPYC), summing to 4.3 min.", "r²SCAN single point with band energies, 5 runs (7 atoms, 768 k-points, spin-polarised): from 16 s (bands at 20 k-points) to 30 s (bands at 414 k-points) on 16 vCPUs (AMD EPYC), summing to 1.7 min.", "Together these used 2.5 vCPU-hours."]}}